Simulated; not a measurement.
{"material": "amorphous Ta₃₉Al₃₇Zr₂₄ oxide", "nominal_atomic_percent": {"Al": 12.29, "O": 66.78, "Ta": 12.96, "Zr": 7.97}, "how_its_cells_were_made": "The learned potential PET-MAD-S 1.6 cooled 6 melts of about 101 atoms (starting temperature 3900 to 4400 K) at 87 to 98 K/ps, with its pressure corrected to DFT's, to 45% of their starting temperature, and then to 300 K in a few ps. VASP, in r²SCAN+rVV10 without spin, then relaxed each glass's atoms and volume at 0 K. Springs kept the hot anions from pairing. So fast a quench leaves more disorder than a real glass has, and the composition may really crystallise or unmix.", "cell": "Number 6 of 6. One cell's values scatter about the glass's.", "atoms_in_the_cell": {"Al": 13, "O": 68, "Ta": 13, "Zr": 8}, "structure": {"method": "A learned potential's quench, last relaxed in r²SCAN+rVV10 by our DFT code.", "cubic_cell_side_angstrom": 10.698, "positions_angstrom": {"Al": [[4.12, 6.11, 7.72], [9.15, 3.11, 7.82], [2.11, 2.32, 10.2], [1.45, 4.47, 0.85], [6.67, 5.33, 8.6], [1.37, 1.85, 2.53], [7.37, 1.53, 5.93], [9.72, 5.88, 7.46], [2.86, 7.02, 10.59], [2.48, 7.77, 5.17], [1.54, 4.93, 8.32], [8.42, 9.76, 5.23], [5.02, 10.27, 6.59]], "O": [[6.76, 7.89, 0.1], [5.77, 1.16, 6.63], [8.54, 1.91, 1.39], [1.27, 8.65, 6.27], [10.01, 10.38, 4.62], [0.84, 0.24, 1.84], [10.44, 2.46, 3.29], [8.15, 9.19, 9.09], [8.32, 4.29, 0.79], [3.81, 2.33, 0.07], [4.47, 10.02, 8.2], [5.38, 9.68, 3.0], [4.59, 10.21, 0.3], [4.19, 7.5, 0.86], [0.46, 9.47, 8.58], [4.14, 7.51, 4.48], [9.63, 9.11, 2.04], [6.02, 2.35, 1.21], [2.92, 6.18, 9.04], [7.63, 2.99, 3.48], [1.48, 0.85, 4.18], [2.14, 0.6, 9.91], [3.29, 2.28, 5.63], [7.85, 8.53, 4.04], [8.2, 10.64, 6.81], [8.19, 5.31, 3.25], [8.98, 2.37, 6.17], [3.22, 4.52, 1.29], [4.58, 4.49, 5.01], [5.22, 4.69, 7.77], [5.63, 4.53, 2.51], [3.97, 10.3, 5.21], [10.31, 7.27, 3.52], [2.62, 3.14, 3.32], [9.71, 10.45, 10.48], [8.76, 8.09, 6.2], [3.29, 7.47, 6.89], [7.65, 3.79, 8.46], [2.4, 8.54, 9.8], [3.65, 2.08, 8.31], [0.58, 6.54, 8.0], [0.84, 3.24, 5.57], [1.42, 6.22, 0.52], [2.01, 8.97, 3.93], [10.62, 4.94, 1.9], [7.48, 0.5, 4.46], [6.13, 7.29, 2.52], [6.26, 4.92, 10.29], [9.46, 5.65, 5.76], [9.06, 1.88, 9.08], [6.12, 1.4, 9.46], [6.13, 8.97, 6.06], [7.23, 10.11, 1.25], [5.73, 6.97, 8.19], [10.31, 7.98, 10.53], [3.21, 1.17, 2.25], [1.84, 6.18, 4.73], [10.41, 4.31, 7.94], [6.71, 6.31, 4.97], [1.61, 3.93, 9.73], [1.28, 8.43, 1.66], [8.68, 6.94, 1.2], [0.27, 0.96, 7.1], [1.18, 2.69, 1.0], [2.78, 4.68, 7.04], [6.65, 3.26, 5.78], [5.17, 1.97, 3.58], [8.19, 6.33, 8.21]], "Ta": [[9.13, 3.53, 2.39], [5.77, 8.18, 4.19], [6.35, 4.47, 4.31], [4.19, 3.01, 1.83], [1.7, 8.08, 7.95], [3.53, 1.1, 4.2], [8.75, 6.81, 4.51], [10.62, 7.01, 1.54], [8.57, 8.9, 0.4], [4.38, 0.73, 9.48], [5.45, 8.83, 1.19], [0.02, 1.63, 5.43], [0.51, 9.67, 3.21]], "Zr": [[7.42, 2.76, 10.31], [6.95, 1.1, 2.55], [7.27, 8.13, 7.66], [0.98, 9.77, 0.01], [9.55, 0.01, 8.41], [6.91, 5.84, 1.22], [2.43, 4.4, 4.99], [4.71, 3.0, 6.86]]}}, "density": {"method": "The volume that VASP's r²SCAN+rVV10 gave after the learned potential's quench.", "known_error": "It was 4% from the measured density (root mean square) in 45 oxide glasses and dense films.", "g_per_cm3": 6.13}, "thermal_conductivity": {"method": "Calculated by the harmonic theory of Allen and Feldman, in r²SCAN+rVV10 without spin, by our plane-wave PAW DFT code. That relaxed the cell's atoms again at its volume, to 0.003 eV/Å, and found its force constants by perturbation theory, at 500 eV and Γ. They were interpolated to 4×4×4 wavevectors, with the long-ranged forces of the Born charges. A mode's diffusivity sums its couplings to the others by the heat flux, and we gave that sum's delta function a Gaussian's standard deviation of 1.3 meV, which is four spacings of the lower half of the modes. The modes have Bose–Einstein statistics, and the structure is frozen at every temperature. Anharmonicity, the long free paths of sound waves, any electrons' heat and a film's interfaces are left out.", "known_error": "It usually reads low, and it failed its check on films. For about 55 bulk oxide glasses at room temperature, it gave a median 0.8 of the measured value, and 0.65 to 1.1 for eight in ten. About a quarter of those were measured as diffusivities, which we multiplied by our own heat capacities. For 19 oxide and nitride films the median was 0.8 too, but that range was 0.5 to 1.6, and it predicted the changes between one laboratory's films no better than assuming none. In–Zn and In–Ga–Zn oxides read 0.45 to 0.75, and no oxide of Hf or Zr could be checked. Other temperatures are nearly unchecked, and the cold values can be much lower still, as Si₃N₄'s was at 100 K.", "at_300_k_w_per_m_k": 0.863, "along_x_y_and_z_at_300_k_w_per_m_k": [0.85, 0.872, 0.868], "by_temperature_w_per_m_k": {"100 K": 0.375, "150 K": 0.549, "200 K": 0.685, "250 K": 0.787, "300 K": 0.863, "400 K": 0.962, "500 K": 1.02, "600 K": 1.05}}, "dielectric_response": {"method": "Perturbation theory in r²SCAN+rVV10 by our DFT code, on a shifted 2×2×2 mesh, with the ions' part from the harmonic modes at Γ. One soft mode can dominate that part in a cell.", "known_error": "These weren't themselves checked against measurements. In 356 oxide cells both constants were a median 2% above those of a method in VASP, whose static constant erred by about 25% against measured oxides. That one was 1.6 to 1.8 times too high for five of nine films with much La or Zr, and only 0.4 to 0.6 of the four highest measured constants, those of Nb₂O₅, SrTa₂O₆, LaLuO₃ and a bismuth borate.", "electronic_dielectric_constant": 3.99, "static_dielectric_constant": 15.8, "mean_born_charges_e": {"Al": 3.12, "O": -2.25, "Ta": 5.57, "Zr": 5.01}}, "run_times": ["r²SCAN+rVV10 relaxation, perturbation theory with a field and Allen–Feldman sums in our DFT code (102 atoms): 534 s on 16 vCPUs (AMD EPYC)."]}